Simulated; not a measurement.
{"formula": "SrMnAsF", "space_group": "P4/nmm", "property": "effective masses", "method": {"name": "r²SCAN without spin–orbit coupling or phonons, as the bare bands' conductivity masses, averaged over each edge's carriers at 300 K", "program": "The DFT code and BoltzTraP2 26.3.1", "known_error": "We have no test on magnets, whose masses depend strongly on the functional."}, "notes": ["A carrier's mass is the harmonic mean over directions.", "The distance to the next band is the least at one k-point, among the states within 0.1 eV of the edge.", "Spin–orbit coupling splits a degenerate valence top, and can make the holes' density-of-states mass lighter.", "The moments are held in their order, which a real crystal may have lost at 300 K. Another order, even of nearly the same energy, can halve or double a heavy mass.", "Values are capped at 50 mₑ. A heavier mass is only rough, and the interpolation's noise can make it far too light.", "The remaining notes are on the crystal's structure and ground state.", "r²SCAN can choose the wrong magnetic order, or give one to a crystal that really has none."], "caution": "Some of these results are doubtful; see the notes after them.", "structure": {"origin_choice": 2, "cell": {"a": 4.129, "c": 9.104}, "sites": [["Sr", "2c", 0.25, 0.25, 0.3485], ["Mn", "2a", 0.75, 0.25, 0], ["As", "2c", 0.25, 0.25, 0.835], ["F", "2b", 0.75, 0.25, 0.5]], "relaxed_in": "r²SCAN", "starting_structure": "a calculated one from the Open Quantum Materials Database"}, "values": {"electron_mass_mₑ": 2.6, "electron_masses_by_direction_mₑ": {"in the ab plane": 1.8, "along c": 21}, "electron_density_of_states_mass_mₑ": 5.3, "effective_density_of_conduction_states_at_300_K_per_cm3": 3.1e+20, "conduction_bottom_at": "M", "distance_to_the_next_conduction_band_of_its_spin_eV": 0.0, "hole_mass_mₑ": 0.66, "hole_masses_by_direction_mₑ": {"in the ab plane": 0.44, "along c": "over 50"}, "hole_density_of_states_mass_mₑ": 3.5, "effective_density_of_valence_states_at_300_K_per_cm3": 1.6e+20, "valence_top_at": "Γ", "distance_to_the_next_valence_band_of_its_spin_eV": 0.0}, "ground_state": {"method": "r²SCAN", "program": "dft", "energy_above_hull_meV_per_atom": 0, "magnetic_order": "antiferromagnetic"}, "notes_on_the_results": {"notes": ["Two bands of one spin meet at the conduction bottom.", "Holes, whose edge lies at Γ: 0.44 mₑ in the ab plane and 490 along c, with a harmonic mean of 0.66. Their density-of-states mass, with all bands and valleys, is 3.47 mₑ. Two bands of one spin meet at the edge.", "The gap of these bands, 1.09 eV, is well under HSE06's, 1.85, but HSE06 can overstate the gaps of such compounds, so either may be the nearer.", "The remaining notes are on the crystal's structure and ground state.", "Without a U, the gap in r²SCAN of a compound with moments on an open d shell can be several times too narrow."]}, "run_times": {"this_property": ["r²SCAN single point with band energies, 2 runs (8 atoms, 256 k-points, spin-polarised): 16 s (bands at 1 k-point) and 37 s (bands at 50 k-points) on 4 vCPUs (AMD EPYC).", "r²SCAN single point with band energies, 5 runs (8 atoms, 256 k-points, spin-polarised): from 18 s (bands at 212 k-points) to 24 s (bands at 320 k-points) on 16 vCPUs (AMD EPYC), summing to 1.8 min.", "BoltzTraP2, band interpolation and Boltzmann transport (8 atoms, 10 bands, 725 irreducible k-points): 24 s on 4 vCPUs (Intel Xeon).", "Together these used 33 vCPU-minutes."]}}